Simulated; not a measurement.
{"series": "on bare W(110): M(CO)₆ dissociates at its bond to CO", "what_changes": "the central atom M", "about": "These values are gathered from the members' own records, and the series may have further members that aren't given here. A pair of members is compared in the methods that have both. The methods disagree on it if two put it in opposite orders, each by more than any stated margin, and it's otherwise too close to tell if one is within that margin. Signs are counted likewise. A percentage is null where the mean size is within the margin. Agreement between methods doesn't show that they're right.", "quantities": [{"quantity": "the barrier from the lowest earlier minimum on the surface to the saddle, in eV"}, {"quantity": "the largest rise on the whole way from the reactants to the products, any desorption included, in eV"}, {"quantity": "the saddle's energy from the gas, in eV", "methods_and_checks": ["Plane-wave PAW DFT on slabs in the DFT code, with no zero-point terms. A learned potential proposed the structures, r²SCAN+rVV10 converged them, and any other method is a single point on those. This sort of step missed our check against measurements. Against 10 barriers from the gas to the dissociation of H₂, CH₄ and NH₃ on elemental metals, derived from experiments, r²SCAN+rVV10 was off by 0.34 eV on average (55% of their mean size), and too low in 9. Of 24 differences over 0.3 eV between those cases, r²SCAN+rVV10 had the right sign in 24, and was off by 0.26 eV (35%) on average. Most of the references are for a rigid face, where ours relaxes. That of H₂ on Ru is on the way in from the gas, where ours is a later saddle. No precursor was checked. RPBE has no dispersion term, so can put a state that dispersion binds, as it does a large adsorbed molecule, far too high. The methods' agreement is therefore also counted without it."], "members": [{"member": "Mo", "note": "Its own record lists a doubt.", "r²SCAN+rVV10": -5.25, "rev-vdW-DF2": -4.48, "RPBE": -1.84}, {"member": "W", "note": "Its own record lists a doubt. Its path starts with one bond already parted, for which no saddle was located.", "r²SCAN+rVV10": -5.3, "rev-vdW-DF2": -4.54, "RPBE": -1.95}], "agreement": {"margin": 0.03, "all methods but RPBE": {"on_each_member's_sign": {"agree": 2, "disagree": 0}, "on_each_pair's_order": {"agree": 1, "disagree": 0}}, "all methods": {"on_each_member's_sign": {"agree": 2, "disagree": 0}, "on_each_pair's_order": {"agree": 1, "disagree": 0}}, "rev-vdW-DF2 against r²SCAN+rVV10": {"on_each_member's_sign": {"agree": 2, "disagree": 0}, "on_each_pair's_order": {"agree": 1, "disagree": 0}, "mean_difference": 0.765, "mean_absolute_difference_as_percent_of_the_mean_size": 14.5, "mean_absolute_difference_in_changes_between_members_as_percent_of_their_mean_size": 20.0}, "RPBE against r²SCAN+rVV10": {"on_each_member's_sign": {"agree": 2, "disagree": 0}, "on_each_pair's_order": {"agree": 1, "disagree": 0}, "mean_difference": 3.38, "mean_absolute_difference_as_percent_of_the_mean_size": 64.1, "mean_absolute_difference_in_changes_between_members_as_percent_of_their_mean_size": 120.0}}}, {"quantity": "the reaction energy, in eV", "methods_and_checks": ["Plane-wave PAW DFT on slabs in the DFT code, with no zero-point terms. A learned potential proposed the structures, r²SCAN+rVV10 converged them, and any other method is a single point on those. This sort of step missed our check against measurements. Against 10 barriers from the gas to the dissociation of H₂, CH₄ and NH₃ on elemental metals, derived from experiments, r²SCAN+rVV10 was off by 0.34 eV on average (55% of their mean size), and too low in 9. Of 24 differences over 0.3 eV between those cases, r²SCAN+rVV10 had the right sign in 24, and was off by 0.26 eV (35%) on average. Most of the references are for a rigid face, where ours relaxes. That of H₂ on Ru is on the way in from the gas, where ours is a later saddle. No precursor was checked. RPBE has no dispersion term, so can put a state that dispersion binds, as it does a large adsorbed molecule, far too high. The methods' agreement is therefore also counted without it."], "members": [{"member": "Mo", "note": "Its own record lists a doubt.", "r²SCAN+rVV10": -5.99, "rev-vdW-DF2": -5.12, "RPBE": -2.56}, {"member": "W", "note": "Its own record lists a doubt.", "r²SCAN+rVV10": -6.31, "rev-vdW-DF2": -5.39, "RPBE": -2.64}], "agreement": {"margin": 0.03, "all methods but RPBE": {"on_each_member's_sign": {"agree": 2, "disagree": 0}, "on_each_pair's_order": {"agree": 1, "disagree": 0}}, "all methods": {"on_each_member's_sign": {"agree": 2, "disagree": 0}, "on_each_pair's_order": {"agree": 1, "disagree": 0}}, "rev-vdW-DF2 against r²SCAN+rVV10": {"on_each_member's_sign": {"agree": 2, "disagree": 0}, "on_each_pair's_order": {"agree": 1, "disagree": 0}, "mean_difference": 0.895, "mean_absolute_difference_as_percent_of_the_mean_size": 14.6, "mean_absolute_difference_in_changes_between_members_as_percent_of_their_mean_size": 15.6}, "RPBE against r²SCAN+rVV10": {"on_each_member's_sign": {"agree": 2, "disagree": 0}, "on_each_pair's_order": {"agree": 1, "disagree": 0}, "mean_difference": 3.55, "mean_absolute_difference_as_percent_of_the_mean_size": 57.7, "mean_absolute_difference_in_changes_between_members_as_percent_of_their_mean_size": 75.0}}}]}